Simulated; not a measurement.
{"formula": "Eu2TiO5", "space_group": "Pnma", "property": "a calculation that gave no result", "of": {"calculation": "magnetocrystalline anisotropy", "settings": {"functional": "r2SCAN", "self-consistent": true}}, "method": {"name": "magnetocrystalline anisotropy, for the crystal as relaxed in r²SCAN", "program": "dft"}, "notes": ["The remaining notes are on the crystal's structure and ground state.", "r²SCAN puts Eu's filled 4f levels too high, which narrows the gap of a compound of divalent Eu or closes it, and its volume can be 5% too small. It also binds trivalent Eu too weakly, by about 0.6 eV for each Eu atom beyond its usual error, in our test against measurement.", "Beside the open 4f shell of trivalent Ce, Eu or Yb, the gap in r²SCAN usually opens at the 4f levels, and was 4 to 8 times too narrow in our tests on five oxides.", "r²SCAN can choose the wrong magnetic order, or give one to a crystal that really has none."], "caution": "The crystal's structure or ground state is in some doubt; see the notes after the results.", "structure": {"cell": {"a": 10.603, "b": 3.778, "c": 11.25}, "sites": [["Eu", "4c", 0.1066, 0.25, 0.2197], ["Eu", "4c", 0.1355, 0.25, 0.5604], ["Ti", "4c", 0.1833, 0.25, 0.8777], ["O", "4c", 0.021, 0.25, 0.8394], ["O", "4c", 0.2267, 0.25, 0.0414], ["O", "4c", 0.2681, 0.25, 0.7295], ["O", "4c", 0.2639, 0.25, 0.3813], ["O", "4c", 0.4932, 0.25, 0.1033]], "relaxed_in": "r²SCAN", "starting_structure": "a measured one from the Crystallography Open Database"}, "ground_state": {"method": "r²SCAN", "program": "dft", "energy_above_hull_meV_per_atom": 0, "magnetic_order": "ferromagnetic"}, "notes_on_the_results": {"notes": ["The anisotropy is not settled, since the spins' response to spin–orbit coupling comes out unstable. An unstable response may be the method's fault, or the calculated collinear order may be no minimum.", "The remaining notes are on the crystal's structure and ground state.", "Its Eu has a moment of about 6 μB, which marks it as trivalent, or nearly so. The real trivalent ion has no moment in its ground state, since its orbital moment, which is left out here, cancels its spin. r²SCAN also puts its one empty majority-spin 4f level at or just above the Fermi level, which closes any real gap or makes it far too narrow."]}, "run_times": {"this_calculation": ["r²SCAN single point with force-theorem magnetic anisotropy, stopped by an error, 3 runs (32 atoms, 32 k-points, spin-polarised): 2.3 to 4.0 min each on 16 vCPUs (AMD EPYC), summing to 8.8 min."]}}